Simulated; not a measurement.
{"formula": "NbMnB2", "space_group": "Pnma", "property": "magnetic moments under pressure", "method": {"name": "r²SCAN, from cells of slightly less and more volume with the shape and atoms relaxed, at 0 K", "program": "dft", "known_error": "In our tests of r²SCAN on three strongly magnetic metals, the net moment's fall with pressure was within 12% of the measured one in two of them, but three times too small in YFe₂, and in 29 crystals whose d ln m/d ln V was 1 or more, another meta-GGA found no magnetic order in half, and typically differed by a factor of two in the rest."}, "notes": ["The remaining notes are on the crystal's structure and ground state.", "r²SCAN can give a metal moments that are too large, or that the real one lacks, and can choose the wrong order."], "structure": {"cell": {"a": 6.169, "b": 3.076, "c": 8.318}, "sites": [["Nb", "4c", 0.1351, 0.25, 0.131], ["Mn", "4c", 0.4903, 0.25, 0.8921], ["B", "4c", 0.1634, 0.25, 0.8286], ["B", "4c", 0.2437, 0.25, 0.4214]], "relaxed_in": "r²SCAN", "starting_structure": "a guess, made by putting other elements into another crystal's structure, and relaxing or resizing it with learned potentials"}, "values": {"log_moment_slope_with_log_volume": 2.78, "hydrostatic_bulk_modulus_GPa": 254}, "ground_state": {"method": "r²SCAN", "program": "dft", "energy_above_hull_meV_per_atom": 88, "magnetic_order": "antiferromagnetic"}, "notes_on_the_results": {"notes": ["With 2% less and more volume (steps of 0.02 in ln V), and the shape and atoms relaxed, in the same magnetic order, the pressure changes by +5.33 and −4.83 GPa, which is a bulk modulus of 254 GPa. Each 1% of volume changes a by 0.34%, b by 0.32% and c by 0.34%.", "The integral of the spin density's size, which is 0.52 μB per atom, changes by −5.36% when squeezed and by +5.74% when stretched, so d ln m/d ln V is 2.78."]}, "run_times": {"this_property": ["r²SCAN relaxation in a fixed cell, 6 runs (16 atoms, 560 k-points, spin-polarised): from 27 s (3 steps) to 2.0 min (4 steps) on 16 vCPUs, summing to 6.5 min."]}}